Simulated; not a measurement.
{"title": "On amorphous AlOF, one Al atom takes 3 Cl in exchange for the surface's halide", "sort": "ligand exchange", "process": "A model of a step in thermal atomic layer etching. Materials and reagents are varied systematically, so this pair needn't be a known or workable etch.", "surface": "amorphous AlOF. The reacting atom is one of the top Al atoms, chosen for its bonds to F. As prepared it has 4 F and 2 O as neighbours, of which 1 F is terminal. But the starting surface here is a rebuilt form that a search found, 0.21 eV below the prepared one in r²SCAN+rVV10, in which the Al atom has 4 F and 2 O as neighbours. An O and an F have also traded sites about 5 Å from that atom, which gives 0.05 eV of that gain.", "notation": "Each energy is that of its equation's right side less the left, so it's negative where energy is released. What isn't in square brackets is a gas.", "series": [{"series": "On fluorides and fluorinated surfaces, a metal atom takes 3 Cl in exchange for the surface's halide", "what_changes": "the surface", "here": "amorphous AlOF"}, {"series": "On amorphous AlOF, one Al atom takes 3 of an anionic ligand in exchange for the surface's halide", "what_changes": "the ligand", "here": "Cl"}, {"series": "On amorphous AlOF, one Al atom takes one Cl after another", "what_changes": "their number", "here": 3}, {"series": "On fluorides and fluorinated surfaces, a metal atom takes as many Cl as its valence", "what_changes": "the surface", "here": "amorphous AlOF"}], "method": {"slab": "The slab is the lowest of 16 melts that were quenched within about 25 ps by the learned potential PET-MAD with D3(BJ). Both its sides were relaxed in r²SCAN+rVV10 before its lowest atoms were held. For this record DFT relaxed all but the 50 held atoms of the slab's 108 (Al₃₆O₃₆F₃₆), in a periodic cell of 11.80 by 11.80 Å at 90° (1.39 nm²) that is 30 Å high.", "dft": "Plane-wave PAW DFT in our DFT code, with a cutoff of 570 eV (around which the plane waves fade out), the Γ point alone, Gaussian smearing of 0.02 eV and a dipole correction. Each gas is one molecule in a box, at the same cutoff. Structures were converged on r²SCAN+rVV10's own forces, to 0.03 eV/Å unless a doubt says otherwise, by our optimiser, in which a learned potential only chooses the next point. Each energy is then a single point with a search for lower electronic states, magnetic ones included. The values in HSE06-D3(BJ), rev-vdW-DF2, RPBE and ωB97M-V are such single points on r²SCAN+rVV10's structures, and not those methods' own minima or saddles. RPBE has no dispersion term, so can put a state that dispersion binds, as it does a large adsorbed molecule, far too high.", "search": "Each changed surface was searched with the potential PET-MAD-S 1.6, learned from r²SCAN without spin, with D3(BJ) added, in 432 to 672 relaxations from random starts, short hot dynamics, ligands placed anew and hops of anions. Only forms in which every ligand is whole and bonded to the reacting atom, and no other metal atom has moved by over 1.6 Å, were counted. Those counts include a deeper search, from new starts and with more moves of anions, for the starting surface, the surface with 2 Cl on its Al atom and 2 F fewer, the surface with 3 Cl on its Al atom and 3 F fewer and the surface without its Al atom and 3 F. The prepared surface stays the start unless DFT puts another form over 0.1 eV lower. A further search began from a form of the state before that DFT had relaxed. The vacancy was also searched without the limit on moves. More starts were then made from these states' forms and their relatives' (with other ligands, or more or fewer, on this slab or a like one), and most were first relaxed and ranked with a second learned potential. Such a start led DFT to the given form of [the starting surface], [the surface with 2 Cl on its Al atom and 2 F fewer], [the surface without its Al atom and 3 F] and [the surface without its Al atom and 3 F, with its other metal atoms free to change sites]. This record's counts and times leave out that ranking, and the starts that weren't kept. Molecules' shapes and spins were searched with the learned potential OrbMol-v2. DFT relaxed the lowest one or few of each, and its own lowest is given. A lower form may exist."}, "known_errors": ["This sort missed our check against the temperatures at which chlorosilanes and TiCl₄ begin to etch fluoride powders, which tests only an order. Over 17 cases, the energy of an atom's whole removal from one flat face in r²SCAN+rVV10 put 28 of 38 like pairs (74%) in the measured order, where the mark was 75% and chance gives 50%. Those cases rest on seven slabs, and no other ligand or sort of surface was tested.", "A search with twice the effort and another seed led DFT to a form of one of the changed surfaces over 0.1 eV lower in 11 of 46 repeated cases (by up to 1.33 eV). Those repeats were made without any deeper search. On halides, slabs with 1.5 to 2.1 times the atoms changed 12 cases' energies by 0.076 eV on average (2.1% of their mean size), and by at most 0.22. VASP, on the same structures and where it found the same total moments, changed 26 cases' energies by 0.035 eV on average (1.3% of their mean size), and by at most 0.18. A finer k-mesh changed 24 cases' energies by 0.007 eV on average (0.2% of their mean size), and by at most 0.08.", "With two or more ligands on the atom, one search alone can miss a far lower form. ", "Molecules and crystals passed our check of the changes between like cases, against measured or tabulated enthalpies, which include the vibrations that these energies lack. r²SCAN+rVV10's mean errors, with their shares of the enthalpies' mean size, were 0.17 eV (5%) for 19 sublimations of halides, 0.10 eV (9%) for 13 gaseous dimers and adducts, 0.31 eV (33%) for 9 gas reactions that each exchange two to four F for Cl (half of it from InF₃ alone) and 0.33 eV (35%) for 4 reactions that form gaseous acetylacetonates. In the first two groups its values mostly lie above the enthalpies. On r²SCAN+rVV10's structures the four shares were 4, 8, 50 and 52% in HSE06-D3(BJ); 11, 10, 39 and 46% in rev-vdW-DF2; 43, 42, 41 and 53% in RPBE; 4, 5, 35 and 24% in ωB97M-V.", "Energies are electronic ones, extrapolated to no smearing, with no zero-point, thermal or entropy terms and no spin–orbit coupling. They hold for this slab and coverage, and the slab's size wasn't varied for this case.", "These are differences between minima. No barrier was calculated, nor any decomposition of the ligands, and each gas is the one written molecule, though some would condense or form larger ones."], "doubts": ["An amorphous surface has many unlike sites, and this is one site of one small model."], "values": [{"quantity": "energy to take up the last ligand from its acid", "definition": "[the surface with 2 Cl on its Al atom and 2 F fewer] + HCl → [the surface with 3 Cl on its Al atom and 3 F fewer] + HF", "eV": {"r²SCAN+rVV10": 0.9, "HSE06-D3(BJ)": 0.7, "rev-vdW-DF2": 0.9, "RPBE": 1.05, "ωB97M-V": 0.88}, "agreement": "The 4 methods with dispersion agree on the sign, and span 0.20 eV, or 22% of r²SCAN+rVV10's value. RPBE, without dispersion, has the same sign as r²SCAN+rVV10."}, {"quantity": "energy for the atom to leave with its ligands", "definition": "[the surface with 3 Cl on its Al atom and 3 F fewer] → [the surface without its Al atom and 3 F] + AlCl₃", "eV": {"r²SCAN+rVV10": 4.68, "HSE06-D3(BJ)": 4.62, "rev-vdW-DF2": 3.74, "RPBE": 1.41, "ωB97M-V": 4.64}, "agreement": "The 4 methods with dispersion agree on the sign, and span 0.94 eV, or 20% of r²SCAN+rVV10's value. RPBE, without dispersion, has the same sign as r²SCAN+rVV10."}, {"quantity": "energy for the atom to leave as its plain halide", "definition": "[the starting surface] → [the surface without its Al atom and 3 F] + AlF₃", "eV": {"r²SCAN+rVV10": 5.57, "HSE06-D3(BJ)": 5.24, "rev-vdW-DF2": 4.59, "RPBE": 2.79, "ωB97M-V": 5.41}, "agreement": "The 4 methods with dispersion agree on the sign, and span 0.98 eV, or 18% of r²SCAN+rVV10's value. RPBE, without dispersion, has the same sign as r²SCAN+rVV10."}, {"quantity": "energy of the whole removal from this site", "definition": "[the starting surface] + 3 HCl → [the surface without its Al atom and 3 F] + AlCl₃ + 3 HF", "eV": {"r²SCAN+rVV10": 6.24, "HSE06-D3(BJ)": 5.7, "rev-vdW-DF2": 5.31, "RPBE": 3.41, "ωB97M-V": 6.07}, "agreement": "The 4 methods with dispersion agree on the sign, and span 0.93 eV, or 15% of r²SCAN+rVV10's value. RPBE, without dispersion, has the same sign as r²SCAN+rVV10."}, {"quantity": "energy of the vacancy's healing", "definition": "[the surface without its Al atom and 3 F] → [the surface without its Al atom and 3 F, with its other metal atoms free to change sites]", "eV": {"HSE06-D3(BJ)": -0.72, "rev-vdW-DF2": -0.57, "RPBE": -0.14, "ωB97M-V": -0.73}}, {"quantity": "dimerisation energy of the product", "definition": "2 AlCl₃ → (AlCl₃)₂", "eV": {"r²SCAN+rVV10": -1.44, "HSE06-D3(BJ)": -1.43, "rev-vdW-DF2": -1.26, "RPBE": -0.91, "ωB97M-V": -1.37}, "agreement": "The 4 methods with dispersion agree on the sign, and span 0.18 eV, or 12% of r²SCAN+rVV10's value. RPBE, without dispersion, has the same sign as r²SCAN+rVV10."}, {"quantity": "energy to take up the last ligand from another reagent", "definition": "[the surface with 2 Cl on its Al atom and 2 F fewer] + SiCl₄ → [the surface with 3 Cl on its Al atom and 3 F fewer] + SiFCl₃", "eV": {"r²SCAN+rVV10": 0.36, "HSE06-D3(BJ)": 0.27, "rev-vdW-DF2": 0.42, "RPBE": 0.59, "ωB97M-V": 0.36}, "agreement": "The 4 methods with dispersion agree on the sign, and span 0.15 eV, or 42% of r²SCAN+rVV10's value. RPBE, without dispersion, has the same sign as r²SCAN+rVV10."}, {"quantity": "energy of the whole removal from this site by that reagent", "definition": "[the starting surface] + 3 SiCl₄ → [the surface without its Al atom and 3 F] + AlCl₃ + 3 SiFCl₃", "eV": {"r²SCAN+rVV10": 4.61, "HSE06-D3(BJ)": 4.4, "rev-vdW-DF2": 3.87, "RPBE": 2.03, "ωB97M-V": 4.5}, "agreement": "The 4 methods with dispersion agree on the sign, and span 0.74 eV, or 16% of r²SCAN+rVV10's value. RPBE, without dispersion, has the same sign as r²SCAN+rVV10."}], "notes": ["With 2 Cl, a ligand is mainly bonded to a neighbouring Al atom.", "In the search for the surface with 3 Cl on its Al atom and 3 F fewer, the learned potential met a form 0.44 eV below its own lowest, in which a ligand was no longer bonded to the reacting atom, and which DFT didn't calculate. That form was passed over, so the state may be metastable.", "With 3 Cl, 1 of the surface's own O has changed site. That state's energy includes this, on which the methods can differ much.", "With 3 Cl, a ligand is mainly bonded to a neighbouring Al atom.", "Around the vacancy, 1 of the surface's own O has changed site. That state's energy includes this, on which the methods can differ much.", "The energies of leaving and removal are to the vacancy at the atom's own site. Adding the energy of healing gives them once its neighbours have moved."], "states": {"about": "All of these are r²SCAN+rVV10's, unless a key names another method. An atom's number is its place in the cell, and a bonded neighbour is any atom within about 1.3 times the sum of the covalent radii. A slab's gap and edges are those of the whole thin slab at its k-points, surface states and underside included, so they aren't the material's own. Where a molecule has no bound empty level, its LUMO is a state of its box. The dipole is the whole cell's, and is positive where its positive end is on top. Numbers differ from state to state. Positions are those of the reacting atom, its ligands and their bonded neighbours, or of the atoms around a vacancy, with the vacuum along +z.", "each": [{"state": "the starting surface", "formula": "Al₃₆O₃₆F₃₆", "other_starts_relaxed_by_dft_lie_higher_by_eV": [0.05, 0.17, 0.21], "bonded_neighbours_Å": {"Al1": "F51 1.67, F59 1.93, F38 1.97, F57 2.10, O92 1.83, O83 1.92"}, "bonds_that_tie_it_to_the_surface_Å": {"Al1": [1.83, 1.92, 1.93, 1.97, 2.1]}, "bader_charges_e": {"Al1": 2.63}, "gap_eV": {"r²SCAN+rVV10": 4.72, "HSE06-D3(BJ)": 5.81}, "band_edges_from_the_vacuum_eV": {"r²SCAN+rVV10": {"highest_filled": -8.17, "lowest_empty": -3.46}, "HSE06-D3(BJ)": {"highest_filled": -9.03, "lowest_empty": -3.23}}, "dipole_e_Å": -0.18, "positions_Å": "Al1 8.30 4.44 13.32; F38 10.25 4.76 13.24; F51 8.59 3.05 14.20; F57 8.59 6.01 14.68; F59 6.50 4.71 13.95; O83 7.48 3.70 11.75; O92 8.21 5.95 12.31"}, {"state": "the surface with 2 Cl on its Al atom and 2 F fewer", "formula": "Al₃₆O₃₆Cl₂F₃₄", "other_starts_relaxed_by_dft_lie_higher_by_eV": [0.09, 0.09, 0.19, 0.48, 0.49, 0.75, 0.87, 0.99], "bonded_neighbours_Å": {"Al1": "O90 1.82, O81 1.86, F38 1.93, F57 1.94, Cl107 2.15, Cl108 2.79"}, "bonds_that_tie_it_to_the_surface_Å": {"Al1": [1.82, 1.86, 1.93, 1.94]}, "ligands'_bonds_to_metal_atoms_Å": ["Cl: Cl107–Al1 2.15", "Cl: Cl108–Al1 2.79, Cl108–Al3 2.15"], "rise_from_its_starting_place_Å": -0.07, "bader_charges_e": {"Al1": 2.58, "Cl107": -0.81, "Cl108": -0.81, "sum over the ligands": -1.63}, "gap_eV": {"r²SCAN+rVV10": 4.74, "HSE06-D3(BJ)": 5.83}, "dipole_e_Å": -0.22}, {"state": "the surface with 3 Cl on its Al atom and 3 F fewer", "formula": "Al₃₆O₃₆Cl₃F₃₃", "other_starts_relaxed_by_dft_lie_higher_by_eV": [0.19, 0.25, 0.26], "bonded_neighbours_Å": {"Al1": "O89 1.84, O80 1.87, F51 1.85, Cl106 2.21, Cl108 2.39, Cl107 2.71"}, "bonds_that_tie_it_to_the_surface_Å": {"Al1": [1.84, 1.85, 1.87]}, "ligands'_bonds_to_metal_atoms_Å": ["Cl: Cl106–Al1 2.21", "Cl: Cl107–Al1 2.71, Cl107–Al3 2.18", "Cl: Cl108–Al1 2.39, Cl108–Al21 2.19"], "rise_from_its_starting_place_Å": -0.1, "bader_charges_e": {"Al1": 2.56, "Cl106": -0.82, "Cl107": -0.82, "Cl108": -0.84, "sum over the ligands": -2.47}, "gap_eV": {"r²SCAN+rVV10": 4.74, "HSE06-D3(BJ)": 5.84}, "band_edges_from_the_vacuum_eV": {"r²SCAN+rVV10": {"highest_filled": -8.35, "lowest_empty": -3.6}, "HSE06-D3(BJ)": {"highest_filled": -9.2, "lowest_empty": -3.36}}, "dipole_e_Å": -0.32, "positions_Å": "Al1 8.46 4.29 13.22; Al3 8.12 7.29 13.66; Al21 5.38 5.98 13.50; F51 10.27 4.59 13.00; O80 7.53 3.66 11.72; O89 8.21 5.90 12.38; Cl106 8.99 2.48 14.37; Cl107 9.17 6.07 15.14; Cl108 6.43 4.32 14.47"}, {"state": "HCl", "formula": "HCl", "bonded_neighbours_Å": {"H1": "Cl2 1.28"}, "bader_charges_e": {"H1": 0.29, "Cl2": -0.29}}, {"state": "HF", "formula": "HF", "bonded_neighbours_Å": {"H1": "F2 0.92"}, "bader_charges_e": {"H1": 0.72, "F2": -0.72}}, {"state": "the surface without its Al atom and 3 F", "formula": "Al₃₅O₃₆F₃₃", "other_starts_relaxed_by_dft_lie_higher_by_eV": [0.07, 0.2, 0.29, 0.48], "bonded_neighbours_Å": {"F53": "Al2 1.87, Al7 2.02, Al22 2.11", "F55": "Al20 1.65", "O79": "Al6 1.68, Al22 1.73", "F37": "Al30 1.81, Al2 2.04", "Al22": "O79 1.73, O78 1.76, O81 1.82, O70 1.88, F53 2.11", "Al2": "O77 1.79, O100 1.83, O98 1.85, F53 1.87, F37 2.04", "Al30": "O94 1.76, O83 1.76, F37 1.81, F41 1.97, F54 2.11", "Al7": "O77 1.74, O97 1.76, O70 1.77, O83 1.82, F53 2.02"}, "gap_eV": {"r²SCAN+rVV10": 4.29, "HSE06-D3(BJ)": 5.41}, "dipole_e_Å": -0.19, "positions_Å": "Al2 20.20 7.27 13.61; Al7 21.09 7.03 10.95; Al22 18.78 5.18 10.91; Al30 23.31 5.81 12.74; F37 21.96 6.26 13.87; F53 20.14 5.91 12.34; F55 18.23 4.63 14.16; O79 19.24 3.65 11.57"}, {"state": "AlCl₃", "formula": "AlCl₃", "bonded_neighbours_Å": {"Al1": "Cl3 2.07, Cl2 2.07, Cl4 2.07"}, "bader_charges_e": {"Al1": 2.44, "Cl2": -0.81, "Cl3": -0.81, "Cl4": -0.81}, "homo_lumo_gap_eV": {"r²SCAN+rVV10": 6.52, "HSE06-D3(BJ)": 7.15}, "positions_Å": "Al1 7.82 7.93 7.70; Cl2 9.74 7.46 7.12; Cl3 6.27 7.79 6.35; Cl4 7.44 8.53 9.64"}, {"state": "AlF₃", "formula": "AlF₃", "bonded_neighbours_Å": {"Al1": "F4 1.63, F3 1.63, F2 1.63"}, "bader_charges_e": {"Al1": 2.6, "F4": -0.87}}, {"state": "the surface without its Al atom and 3 F, with its other metal atoms free to change sites", "formula": "Al₃₅O₃₆F₃₃", "other_starts_relaxed_by_dft_lie_higher_by_eV": [0.17, 0.2, 0.35, 0.63, 0.95, 1.04], "bonded_neighbours_Å": {"Al34": "F50 1.65, O79 1.75, O88 1.78, O98 1.83", "F50": "Al34 1.65", "O88": "Al34 1.78, Al7 1.92, Al2 2.00, Al22 2.03", "O79": "Al34 1.75, Al6 1.76, Al22 1.91", "Al2": "O77 1.76, O98 1.86, O88 2.00, F54 1.80, F37 1.88", "F37": "Al30 1.85, Al2 1.88", "Al20": "F40 1.66, O81 1.78, O86 1.79, O98 1.84", "Al30": "O83 1.74, O94 1.74, F37 1.85, F41 1.93, F55 2.10"}, "gap_eV": {"r²SCAN+rVV10": 4.68, "HSE06-D3(BJ)": 5.76}, "dipole_e_Å": -0.18}, {"state": "(AlCl₃)₂", "formula": "Al₂Cl₆", "other_starts_relaxed_by_dft_lie_higher_by_eV": [0.0], "bonded_neighbours_Å": {"Al1": "Cl3 2.07, Cl2 2.07, Cl4 2.26, Cl7 2.26", "Al5": "Cl8 2.07, Cl6 2.07, Cl7 2.26, Cl4 2.26"}, "bader_charges_e": {"Al1": 2.47, "Al5": 2.47, "Cl8": -0.81}}, {"state": "SiCl₄", "formula": "SiCl₄", "bonded_neighbours_Å": {"Si1": "Cl3 2.02, Cl2 2.02, Cl5 2.02, Cl4 2.02"}, "bader_charges_e": {"Si1": 3.03}}, {"state": "SiFCl₃", "formula": "SiCl₃F", "bonded_neighbours_Å": {"Si1": "F2 1.57, Cl3 2.01, Cl4 2.01, Cl5 2.01"}, "bader_charges_e": {"Si1": 3.14, "F2": -0.86}}]}, "run_times": ["r²SCAN+rVV10 relaxation in our DFT code, with the learned potential PET-MAD choosing the steps, 39 runs (104 to 108 atoms): 40 to 246 s each on 16 vCPUs (AMD EPYC, AMD EPYC 9755, Intel Xeon, Intel Xeon 6975P-C).", "r²SCAN+rVV10 single point in our DFT code, with a search for lower electronic states, 39 runs (104 to 108 atoms): 45 to 262 s each on 16 vCPUs (AMD EPYC, AMD EPYC 9755, Intel Xeon).", "search for low forms with the learned potential PET-MAD and D3(BJ), 15 runs (104 to 108 atoms): 659 to 4,035 s each on 16 vCPUs (AMD EPYC, Intel Xeon).", "search for low forms with the learned potential PET-MAD and D3(BJ) (108 atoms): 3,454 s on 32 vCPUs (AMD EPYC).", "rev-vdW-DF2 single point in our DFT code, with a search for lower electronic states, 5 runs (104 to 108 atoms): 74 to 122 s each on 16 vCPUs (AMD EPYC 9755, Intel Xeon).", "RPBE single point in our DFT code, with a search for lower electronic states, 5 runs (104 to 108 atoms): 36 to 44 s each on 16 vCPUs (AMD EPYC, AMD EPYC 9755).", "HSE06-D3(BJ) single point in our DFT code, with a search for lower electronic states, 4 runs (104 to 108 atoms): 12 to 19 s each on one H100.", "ωB97M-V single point in our DFT code, with a search for lower electronic states, 4 runs (104 to 108 atoms): 28 to 35 s each on one H100.", "HSE06-D3(BJ) single point in our DFT code, with a search for lower electronic states (108 atoms): 296 s on 16 vCPUs (Intel Xeon).", "ωB97M-V single point in our DFT code, with a search for lower electronic states (108 atoms): 458 s on 16 vCPUs (AMD EPYC).", "search for a molecule's low forms with the learned potential OrbMol-v2, 7 runs (2 to 7 atoms): 9 to 23 s each on 8 vCPUs (AMD EPYC).", "r²SCAN+rVV10 relaxation of a molecule in our DFT code, with the learned potential OrbMol-v2 choosing the steps, 8 runs (2 to 8 atoms): 12 to 18 s each on 16 vCPUs (AMD EPYC).", "r²SCAN+rVV10 single point of a molecule in our DFT code, with a search for lower electronic states, 8 runs (2 to 8 atoms): 29 to 50 s each on 8 vCPUs (AMD EPYC).", "rev-vdW-DF2 single point of a molecule in our DFT code, with a search for lower electronic states, 7 runs (2 to 8 atoms): 18 to 28 s each on 8 vCPUs (AMD EPYC).", "RPBE single point of a molecule in our DFT code, with a search for lower electronic states, 7 runs (2 to 8 atoms): 9 to 16 s each on 8 vCPUs (AMD EPYC).", "HSE06-D3(BJ) single point of a molecule in our DFT code, with a search for lower electronic states, 6 runs (2 to 5 atoms): 17 to 28 s each on 8 vCPUs (AMD EPYC).", "ωB97M-V single point of a molecule in our DFT code, with a search for lower electronic states, 6 runs (2 to 5 atoms): 54 to 99 s each on 8 vCPUs (AMD EPYC).", "HSE06-D3(BJ) single point of a molecule in our DFT code, with a search for lower electronic states (8 atoms): 11 s on one H200.", "ωB97M-V single point of a molecule in our DFT code, with a search for lower electronic states (8 atoms): 18 s on one H200."]}